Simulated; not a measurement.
{"formula": "MgZnHfO4", "space_group": "Imma", "property": "band gap", "method": {"name": "HSE06, without phonons or spin–orbit coupling, but for the values that name the coupling", "program": "dft"}, "notes": ["The change that spin–orbit coupling makes to the gap is from HSE06 made self-consistent with it."], "values": {"band_gap_eV": 5.07, "gap_type": "direct", "valence_top_at": "Γ", "conduction_bottom_at": "Γ", "least_direct_gap_eV": 5.07, "band_gap_with_spin_orbit_eV": 5.06, "least_direct_gap_with_spin_orbit_eV": 5.06}, "structure": {"cell": {"a": 6.004, "b": 6.265, "c": 8.649}, "sites": [["Mg", "4c", 0.25, 0.25, 0.25], ["Zn", "4e", 0, 0.25, 0.6385], ["Hf", "4a", 0, 0, 0], ["O", "8h", 0, 0.0181, 0.2378], ["O", "8i", 0.2317, 0.25, 0.0043]], "relaxed_in": "r²SCAN", "starting_structure": "a calculated one from the Alexandria database"}, "ground_state": {"method": "r²SCAN", "program": "dft", "energy_above_hull_meV_per_atom": 59, "band_gap_eV": 3.91, "band_gap_with_spin_orbit_eV": 3.91, "magnetic_order": "none"}, "notes_on_the_results": {"on_the_method": {"known_error": "In our tests on crystals other than halides to which it gave 4 to 6 eV, HSE06 missed 14 measured band gaps by 0.4 eV on average, nearly always too narrow, and 28 edges of absorption by as much, either way."}}, "run_times": {"this_property": ["HSE06 single point with band energies (14 atoms, 3×3×3 k-mesh, bands at 6 k-points): 18 s on 16 vCPUs (AMD EPYC).", "HSE06 single point (14 atoms, 3×3×3 k-mesh): 12 s on 16 vCPUs (AMD EPYC).", "HSE06+SOC single point (14 atoms, 3×3×3 k-mesh): 53 s on 16 vCPUs (AMD EPYC).", "Together these used 22 vCPU-minutes."]}}